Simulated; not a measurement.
{"formula": "YCu2Ga3", "space_group": "P6/mmm", "property": "orbital make-up of the electronic states", "method": {"name": "r²SCAN, with Löwdin's projections of the states", "program": "our DFT code", "known_error": "In our tests on 61 crystals, our DFT code and VASP agreed within 0.05 eV on a centre and 1 point on a share nine times in ten, but another choice of orbitals often changes a share by 10 to 60% of itself, and typically moves a centre by 0.1 eV, or by 0.3 for an early metal's d and 0.7 for a metal's p."}, "notes": ["Our DFT code projects the states on free atoms' orbitals, made orthogonal by Löwdin's method, and our own script averages over energy, so counts and shares are approximate.", "A shell's centre is the mean energy of the middle 80% of its filled states, over all its element's atoms, and its marks are the means around their 10% and 90% points. Its count includes its share of the bonds, so a formally empty shell has one too.", "Energies are from the Fermi level, and states are counted down to −12 eV, or −17 for Y 4d, Ga 4s and Ga 4p. A shell may have gaps between its marks, so its centre is a mean and needn't be a level. Weight in a distant band can pull a mark far out, and the centre too.", "Densities of states are of both spins, and are converged to about 5%, except beside narrow peaks and in dips. Those at the Fermi level are averaged over about 0.1 eV, so beside a steep edge they take in its tail.", "The rest of the states lies in shells that aren't named, such as most elements' outer s, or in no orbital, as between the atoms. Most metals' empty p shells aren't projected on, so their neighbours' counts and shares take in part of that weight.", "The d shell of Y is wide enough to take in part of the neighbours' states, so its weight in the filled states and at the Fermi level can be too high."], "values": {"filled_shells": {"Y 4d": {"electrons_per_atom": 2.2, "centre_eV": -2.7, "lower_mark_eV": -7.2, "upper_mark_eV": -0.5}, "Cu 3d": {"electrons_per_atom": 9.7, "centre_eV": -4.01, "lower_mark_eV": -4.8, "upper_mark_eV": -3.0}, "Ga 4s": {"electrons_per_atom": 1.0, "centre_eV": -7.56, "lower_mark_eV": -10.8, "upper_mark_eV": -2.7}, "Ga 4p": {"electrons_per_atom": 2.5, "centre_eV": -4.1, "lower_mark_eV": -8.9, "upper_mark_eV": -1.1}}, "states_at_the_fermi_level_per_eV_per_atom": 0.25, "mean_states_per_eV_per_atom_in_ranges_from_the_fermi_level": {"−1.5 to 0 eV": 0.28, "−0.3 to 0 eV": 0.23, "0 to 0.3 eV": 0.29, "0 to 1.5 eV": 0.33}, "shares_at_the_fermi_level_percent": {"Y 4d": 36, "Ga 4p": 34, "Ga 4s": 12, "Cu 3d": 10, "the rest": 8}, "states_at_the_fermi_level_per_eV_per_atom_of_its_element": {"Y 4d": 0.55, "Cu 3d": 0.073, "Ga 4s": 0.061, "Ga 4p": 0.17}}, "structure": {"cell": {"a": 5.269, "c": 4.025}, "sites": [["Y", "1a", 0, 0, 0], ["Cu", "2c", "1/3", "2/3", 0], ["Ga", "3g", 0.5, 0, 0.5]], "relaxed_in": "r²SCAN", "starting_structure": "a calculated one from the Alexandria database"}, "ground_state": {"method": "r²SCAN", "program": "our DFT code", "energy_above_hull_meV_per_atom": 48, "magnetic_order": "none"}, "notes_on_the_results": {"notes": ["Within 1.5 eV of the Fermi level the density of states, per eV and atom and averaged over about 0.1 eV, is highest (0.46) at the lower end of that range. Within 1.5 eV of the Fermi level it is lowest (0.21) at −0.40 eV.", "The remaining notes are on the crystal's structure and ground state.", "Another structure of this formula, one from Alexandria in space group C2/m, lies 14 meV per atom below the crystal."]}, "run_times": {"this_property": ["Our DFT code, r²SCAN single point with density of states (6 atoms, 576 k-points, 3,600-point k-mesh for the density of states): 31 s on 4 vCPUs (Intel Xeon)."]}}